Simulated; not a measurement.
{"formula": "Ca2YCu", "space_group": "P4mm", "property": "magnetic moments under pressure", "method": {"name": "r²SCAN, from cells of slightly less and more volume with the shape and atoms relaxed, at 0 K", "program": "dft", "known_error": "In our tests of r²SCAN on three strongly magnetic metals, the net moment's fall with pressure was within 12% of the measured one in two of them, but three times too small in YFe₂, and in 29 crystals whose d ln m/d ln V was 1 or more, another meta-GGA found no magnetic order in half, and typically differed by a factor of two in the rest."}, "notes": ["The remaining notes are on the crystal's structure and ground state.", "r²SCAN can give a metal moments that are too large, or that the real one lacks, and can choose the wrong order."], "caution": "The crystal's structure or ground state is in some doubt; see the notes after the results.", "values": {"log_moment_slope_with_log_volume": 0.4, "hydrostatic_bulk_modulus_GPa": 31.2}, "structure": {"cell": {"a": 3.587, "c": 9.479}, "sites": [["Ca", "1a", 0, 0, 0], ["Ca", "1b", 0.5, 0.5, 0.3371], ["Y", "1a", 0, 0, 0.646], ["Cu", "1b", 0.5, 0.5, 0.7984]], "relaxed_in": "r²SCAN", "starting_structure": "a calculated one from the Alexandria database"}, "ground_state": {"method": "r²SCAN", "program": "dft", "energy_above_hull_meV_per_atom": 87, "magnetic_order": "ferromagnetic", "kind_of_order_is_decided_in_this_method": false}, "notes_on_the_results": {"notes": ["With 2% less and more volume (steps of 0.02 in ln V), and the shape and atoms relaxed, in the same magnetic order, the pressure changes by +0.65 and −0.60 GPa, which is a bulk modulus of 31.2 GPa. Each 1% of volume changes a by 0.31% and c by 0.37%.", "The integral of the spin density's size, which is 0.22 μB per atom, changes by −0.88% when squeezed and by +0.71% when stretched, so d ln m/d ln V is 0.40. The net moment changes by +0.001 and −0.002 μB per formula unit.", "The remaining notes are on the crystal's structure and ground state.", "The magnetic order is undecided, since no order with opposed spins was tried."]}, "run_times": {"this_property": ["r²SCAN relaxation in a fixed cell, 5 runs (4 atoms, 1,690 k-points, spin-polarised): from 33 s (1 step) to 76 s (4 steps) on 16 vCPUs (Intel Xeon), summing to 4.4 min."]}}